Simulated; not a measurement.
{"fragment": "OH", "formula": "HO", "covered_by": "O*, 20 in the cell, or 14.8 a nm²", "face": "Mo₃Si(110)", "about": "Part of a network of reactions for the thermal atomic layer deposition of Mo3Si on itself. The slab was cut from the crystal at rev-vdW-DF2's lattice (a = 4.891 Å), and is 6.7 Å thick, with its lowest 44% of atoms held and Si outermost. In rev-vdW-DF2 it had the lowest surface energy of 15 endings of 5 low-index faces that aren't polar, each in its smallest cell, at chemical potentials midway between those of the film's equilibria with its two neighbouring solids. In rev-vdW-DF2's tests of this slab with Cl, CO and an adatom, a finer k-mesh than the energies' moved an energy of adsorption by up to 0.008 eV (0.5%), a wider cell (where the site was the same) by 0.005 eV (0.3%), and more held layers by 0.05 eV (3.1%), where the percentages are of those energies' mean size.", "method": "Plane-wave PAW DFT in our DFT code. rev-vdW-DF2 made the structures and vibrations, from starts that learned potentials proposed, and r²SCAN+rVV10, optB88-vdW and RPBE are single points on those structures. optB88-vdW is close kin to rev-vdW-DF2, so their agreement shows little. RPBE has no dispersion, so it binds large fragments too weakly, to the slab and to each other. A star marks what is adsorbed. Energies are electronic, with no zero-point energy unless they say so. PET-MAD ran with D3 dispersion. The slab is Mo48Si24, with its lowest 32 atoms held, in a cell of 1.35 nm² by 22.5 Å, with a dipole correction. Its k-mesh is 2×2 shifted for structures and 3×3 shifted for energies, which are extrapolated from a Gaussian smearing of 0.2 eV. Each energy had a search for lower electronic states. rev-vdW-DF2's also tested for a magnet, and the other methods have spin only where it found one. In a bond or a structure the slab's atoms are marked (s) and the layer's (l), and z is from the slab's highest atom under the layer alone. Atoms count as bonded within 1.22 times the sum of their covalent radii plus 0.1 Å, and hollows of different stacking aren't told apart. Wavenumbers are with the slab held still, so by the reduced mass the stretch of a bond to one of its atoms is too low, by up to about half where that atom is much the lighter. The layer is held still too, so the stretch of a heavy atom's bond to one of its light atoms can be several times too low. The layer's copies are spectators, and whatever the equation names is added to them. Every structure has that same count, which stay whole on the slab but are arranged anew, and its energy is taken against the layer alone, as its own search arranged it, which needn't be the lowest way. What is added can squeeze the spectators into the rest of a small cell, which can cost more than on a wide face at this coverage. Only a metal atom that is added, bare or in a complex, may bond to spectators, and not if one of its ligands is their like. Any other bond to one counts as another species, and so as another step. Whether such a layer would form, or last at a process's temperature, isn't tested here.", "the_layer_alone_in_rev-vdW-DF2": {"copies_by_their_bonds": {"O to 2 Mo and 1 Si": 14, "O to 1 Mo and 1 Si": 4, "O to 2 Si": 2}, "it_rebuilds_the_face": "It moves atoms of the slab by up to about 1.1 Å."}, "known_errors": ["Against 9 binding energies of H, O and small molecules on Ru, Rh and Ir, derived from measurements, the mean absolute error was 0.33 eV (29% of the mean size) in rev-vdW-DF2, 0.49 (43%) in r²SCAN+rVV10, 0.33 (29%) in optB88-vdW and 0.29 (25%) in RPBE. In rev-vdW-DF2, all of them were too strong. RPBE's error is mostly that of NH₃ and two alkanes, which it binds too weakly or not at all. In rev-vdW-DF2, 7 differences between them of over 0.2 eV (0.61 on average) were 25% off, and 100% had the right sign. So rev-vdW-DF2 missed our pass mark (0.2 eV and 25%, with differences under 50% off and 85% right in sign). Trends between faces are barely tested. No measured case had a halogen, a precursor or a large ligand, or was on Mo or a compound.", "That check is of clean faces. Among spectators only two values were checked, water's binding among O on Ru and CO's barrier to burning among O on Rh (with 0.44 of a layer, against the measured 0.5), and the mean absolute error was 0.18 eV (20% of the mean size) in rev-vdW-DF2, 0.33 (37%) in r²SCAN+rVV10, 0.18 (21%) in optB88-vdW and 0.27 (30%) in RPBE. These are too few for a pass.", "A lower arrangement may exist. A fragment that is no step's reactant has seldom had such a start.", "Of 161 random states and tops on covered faces, a search twice as long from another seed found one lower by over 0.1 eV for 29 (18%), by 1.12 eV at most, and only a higher one for 25. It found one for 1 of the 2 that had none.", "In 14 random cases with no spin in the narrower cells, VASP's r²SCAN+rVV10 gave the saddles' heights over their two ends within 0.008 eV of this program's on average (1.0% of their mean size), and 0.04 eV at worst."], "search": "The learned potential PET-MAD relaxed 120 starts, and then 64 changes to the lowest. Some were set aside, as it bonded to a spectator (10 starts); one of the slab's atoms left its site (9 starts); two spectators came within bonding distance (4 starts). Another learned potential relaxed the lowest again. DFT relaxed 3 of the proposed structures.", "reaction": "H2O(g) → OH* + 0.5 H2(g)", "its_energy_eV": {"covered": {"rev-vdW-DF2": -2.26, "r²SCAN+rVV10": -2.46, "optB88-vdW": -2.5, "RPBE": -1.73, "range": "0.77 eV, 34% of their mean size (0.24 eV without RPBE)", "signs": "agree"}, "clean": {"rev-vdW-DF2": -0.79, "r²SCAN+rVV10": -0.83, "optB88-vdW": -0.86, "RPBE": -0.53}}, "rise_from_the_clean_face_eV": {"rev-vdW-DF2": -1.47, "r²SCAN+rVV10": -1.63, "optB88-vdW": -1.64, "RPBE": -1.21, "range": "0.43 eV, 29% of their mean size (0.17 eV without RPBE)", "signs": "agree"}, "in_rev-vdW-DF2": {"bonded": "O to 1 Si", "bonded_on_the_clean_face": "O to 1 Si", "bonds_to_the_slab_Å": {"O1–Si(s)": [1.61]}, "own_bonds_Å": {"O1–H2": 0.97}, "bader_charge_e": -0.77, "bader_charges_e": {"O1": -1.38, "H2": 0.61}, "work_function_eV": {"the_layer_alone": 6.33, "with_it": 6.0}, "to_the_nearest_spectators_Å": ["O1–O(l) 2.71", "O1–O(l) 2.75", "O1–O(l) 2.77"], "structure_Å": "O1 0.00 0.00 2.16; H2 0.40 0.83 2.46; Si(s) -0.12 -0.28 0.58; O(l) -0.49 -1.86 0.24; O(l) -1.17 0.68 -0.24; O(l) 1.29 -0.20 -0.29"}, "notes_on_the_results": {"doubts": ["OH*, with the layer, moves an atom of the slab by about 1.27 Å, so it doesn't simply lie on the face as that was cut."]}, "run_times": ["a search for a fragment's layers with the learned potential PET-MAD (104 atoms): 3,660 s on 16 vCPUs (AMD EPYC).", "anneals by molecular dynamics, and relaxations with a learned potential, and not DFT (92 atoms): 104 s on one shared H100.", "relaxations with a learned potential, and not DFT, 2 runs (92 to 94 atoms): 1 to 2 s each on one shared H100.", "rev-vdW-DF2 relaxation of a slab in our DFT code, 8 runs (92 to 94 atoms): 96 to 227 s each on 16 vCPUs (AMD EPYC, Intel Xeon).", "rev-vdW-DF2 single point on a slab in our DFT code, with a search for lower electronic states, 3 runs (92 to 94 atoms): 190 to 886 s each on 16 vCPUs (AMD EPYC, Intel Xeon).", "a search for a fragment's poses with the learned potential PET-MAD (74 atoms): 114 s on 16 vCPUs (AMD EPYC).", "a search for a fragment's poses among spectators with the learned potential PET-MAD (94 atoms): 1,088 s on 16 vCPUs (Intel Xeon).", "r²SCAN+rVV10 single point on a slab in our DFT code, with a search for lower electronic states, 2 runs (92 to 94 atoms): 205 to 623 s each on 16 vCPUs (AMD EPYC, Intel Xeon).", "optB88-vdW single point on a slab in our DFT code, with a search for lower electronic states, 2 runs (92 to 94 atoms): 81 to 91 s each on 16 vCPUs (AMD EPYC, Intel Xeon).", "RPBE single point on a slab in our DFT code, with a search for lower electronic states, 2 runs (92 to 94 atoms): 42 to 69 s each on 16 vCPUs (AMD EPYC).", "rev-vdW-DF2 force constants of an adsorbate by finite differences in our DFT code (94 atoms): 178 s on 16 vCPUs (AMD EPYC)."]}